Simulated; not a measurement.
{"formula": "Ba3SnO", "space_group": "Imma", "property": "plasma frequency and Fermi velocity", "method": {"name": "r²SCAN+rVV10", "program": "The DFT code and BoltzTraP2 26.3.1", "known_error": "In our tests on 28 metals, its plasma frequencies missed the measured ones by 13% in the median and were mostly too high, most of all in the magnets Fe and FeSn, at 1.7 and 2.6 times the measured."}, "notes": ["BoltzTraP2 interpolated the bands from 5373 irreducible k-points. The sums over the Fermi surface are at 300 K, without spin–orbit coupling. The plasma frequency is Drude's, unscreened. All electrons are taken to have one mean free path λ, which isn't calculated. Correlations that make electrons heavier are left out."], "caution": "Some of these results are doubtful; see the notes after them.", "structure": {"cell": {"a": 7.687, "b": 10.868, "c": 7.695}, "sites": [["Ba", "4e", 0, 0.25, 0.0229], ["Ba", "8g", 0.25, 0.5115, 0.25], ["Sn", "4e", 0, 0.25, 0.5002], ["O", "4a", 0, 0, 0]], "relaxed_in": "r²SCAN+rVV10", "starting_structure": "a calculated one from the Alexandria database"}, "values": {"plasma_frequency_eV": 0.47, "rms_fermi_velocity_1e5_m_per_s": 3.99, "resistivity_times_mean_free_path_1e-16_ohm_m2": 955, "lowest_plasma_frequency_eV": 0.46, "highest_plasma_frequency_eV": 0.48, "resistivity_times_mean_free_path_along_best_axis_1e-16_ohm_m2": 923, "resistivity_times_mean_free_path_along_worst_axis_1e-16_ohm_m2": null}, "ground_state": {"method": "r²SCAN+rVV10", "program": "dft", "energy_above_hull_meV_per_atom": 0, "magnetic_order": "none"}, "notes_on_the_results": {"notes": ["The plasma frequency is 0.48 eV along c, 0.47 along a and 0.46 along b, with a root mean square of 0.47.", "The resistivity times λ is 923 × 10⁻¹⁶ Ω m² along c, 940 along a and 1000 along b, with a harmonic mean of 955. A product of over 999 isn't given as a value, since it is only rough, and the k-mesh's noise can make it far too low.", "In this method it has few carriers, whose number rests on a slight overlap of the bands, so these figures are only rough.", "The remaining notes are on the crystal's structure and ground state.", "The ground state's bands, in r²SCAN+rVV10, touch or overlap only slightly, and that functional can close a real gap."]}, "run_times": {"this_property": ["r²SCAN+rVV10 single point with band energies, 13 runs (10 atoms, 5×5×5 k-mesh): from 9 s (bands at 46 k-points) to 76 s (bands at 1,963 k-points) on 16 vCPUs (AMD EPYC), summing to 7.2 min.", "BoltzTraP2, band interpolation and Boltzmann transport, 5 runs (10 atoms, 11 bands): from 3 s (46 irreducible k-points) to 20 s (1,963 irreducible k-points) on 4 vCPUs (AMD EPYC), summing to 34 s.", "BoltzTraP2, band interpolation and Boltzmann transport (10 atoms, 11 bands, 5,373 irreducible k-points): 1.7 min on 32 vCPUs (AMD EPYC).", "Together these used 2.9 vCPU-hours."]}}